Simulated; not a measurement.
{"formula": "Pd2Ge", "space_group": "P-62m", "property": "core-level shift in X-ray photoemission", "of": {"line": "Pd 3d", "reference": "palladium, in space group 225"}, "method": {"name": "r²SCAN without spin–orbit coupling, with a core electron lifted to the Fermi level on one atom in a supercell of 81 atoms, and the valence electrons relaxed (ΔSCF). Our own script subtracts the reference crystal's result", "program": "VASP 6.6.1", "known_error": "In our tests on 43 lines of metals it missed the measured shifts by 0.3 eV on average, and Pd's and Pt's in intermetallics were about 0.6 too high."}, "notes": ["The sites of Pd are numbered as the structure lists them, and a value without a site is the mean over its atoms.", "A positive shift is a higher binding energy than the reference's. The initial-state part is from the level's depth in the ground state, and the screening part is positive where the hole is screened less well than in the reference. Satellites, vibrations and surfaces are left out.", "The level's depth is from the crystal's own cell, and the screening part from two runs of the supercell with the same settings, with the hole and without. There the hole's atom is a species of its own, and the others may have softer PAW files.", "The reference was calculated at its measured structure."], "caution": "The crystal's structure or ground state is in some doubt; see the notes after the results.", "values": {"binding_energy_from_the_fermi_level_eV": 336.4, "binding_energy_shift_eV": 1.32, "initial_state_part_eV": 0.62, "screening_part_eV": 0.7, "binding_energy_from_the_fermi_level_by_site_eV": {"Pd1": 336.14, "Pd2": 336.66}, "binding_energy_shift_by_site_eV": {"Pd1": 1.06, "Pd2": 1.58}, "initial_state_part_by_site_eV": {"Pd1": 0.39, "Pd2": 0.85}, "screening_part_by_site_eV": {"Pd1": 0.67, "Pd2": 0.73}, "counted_from": "the Fermi level", "reference_counted_from": "the Fermi level"}, "structure": {"cell": {"a": 6.672, "c": 3.512}, "sites": [["Pd", "3f", 0.393, 0, 0], ["Pd", "3g", 0.7328, 0, 0.5], ["Ge", "1a", 0, 0, 0], ["Ge", "2d", "1/3", "2/3", 0.5]], "relaxed_in": "r²SCAN", "starting_structure": "a calculated one from the Materials Project"}, "ground_state": {"method": "r²SCAN", "program": "our DFT code", "energy_above_hull_meV_per_atom": 0, "magnetic_order": "none"}, "notes_on_the_results": {"notes": ["The remaining notes are on the crystal's structure and ground state.", "Learned potentials relaxed some other structures of this formula and put them higher, and DFT didn't calculate them, so one may still be lower."]}, "run_times": {"this_property": ["VASP, r²SCAN ground state with its core levels, 2 runs: 15 s (1 atom, 24×24×24 k-mesh) and 2.2 min (9 atoms, 896 k-points) on 16 vCPUs (AMD EPYC).", "VASP, r²SCAN ΔSCF core-level binding energy from a ground state and a core-hole run, 3 runs: from 4.9 min (27 atoms, 4×4×4 k-mesh) to 25 min (81 atoms, 3×3×3 k-mesh) on 16 vCPUs, summing to 42 min.", "Together these used 12 vCPU-hours.", "Its runs, timed or not, include those on its reference."]}}